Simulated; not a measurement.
{"formula": "La3InC", "space_group": "Pm-3m", "property": "electron–phonon coupling and superconductivity", "method": {"name": "An attempt at harmonic phonons and their coupling to the electrons by linear response in r²SCAN, without spin–orbit coupling", "program": "dft", "known_error": "In our tests, several metals that have been made had an imaginary phonon in PBEsol, and of the 48 that didn't, three had one in r²SCAN."}, "structure": {"cell": {"a": 5.252}, "sites": [["La", "3c", 0, 0.5, 0.5], ["In", "1a", 0, 0, 0], ["C", "1b", 0.5, 0.5, 0.5]], "relaxed_in": "r²SCAN", "starting_structure": "a calculated one from the Materials Project"}, "values": {"electron_phonon_coupling_lambda": null, "superconducting_temperature_K": null}, "ground_state": {"method": "r²SCAN", "program": "dft", "energy_above_hull_meV_per_atom": 6, "magnetic_order": "none"}, "notes_on_the_results": {"notes": ["No value is given. In r²SCAN it has an imaginary harmonic phonon, of 26.9i meV at Γ. The crystal may distort, or be held by its atoms' own motion, or the functional may be wrong. Over the three modes of that frequency, C has 100% of the atoms' mean square displacement. Of the mean square motion between C and its nearest neighbours (La), 36% is along the bonds and the rest across them. The run stops at the first phonon past about 2.5i meV, so any that it hadn't reached may be more strongly imaginary."]}, "run_times": {"this_property": ["r²SCAN single point, 2 runs (5 atoms): 5 s (54 k-points) and 9 s (686 k-points) on 4 vCPUs (AMD EPYC).", "r²SCAN relaxation (5 atoms, 256 k-points, 2 steps): 6 s on 4 vCPUs (AMD EPYC).", "r²SCAN DFPT electron–phonon coupling with its ground state, Boltzmann resistivity and Eliashberg equations, stopped early after an imaginary phonon (5 atoms, 6×6×6 k-mesh, 3×3×3 q-mesh): 61 s on 16 vCPUs (AMD EPYC).", "Together these used 18 vCPU-minutes."]}}